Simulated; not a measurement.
{"fragment": "CH3CH(CH2)OH", "formula": "C3H7O", "face": "Pt(111)", "about": "Part of a network of reactions for the thermal atomic layer deposition of Pt on itself. The slab was cut from the crystal at rev-vdW-DF2's lattice (a = 3.954 Å), and is 6.8 Å thick, with its lowest 50% of atoms held. In rev-vdW-DF2's tests of this slab with Cl, CO and an adatom, a finer k-mesh than the energies' moved an energy of adsorption by up to 0.02 eV (1.5%), a wider cell (where the site was the same) by 0.03 eV (1.7%), and more held layers by 0.04 eV (2.7%), where the percentages are of those energies' mean size.", "method": "Plane-wave PAW DFT. rev-vdW-DF2 made the structures and vibrations, from starts that learned potentials proposed, and r²SCAN+rVV10, optB88-vdW and RPBE are single points on those structures. optB88-vdW is close kin to rev-vdW-DF2, so their agreement shows little, and RPBE has no dispersion, so it binds large fragments too weakly. A star marks what is adsorbed. Each fragment is alone in its cell on a clean face, where a film that grows is crowded and rough. Energies are electronic, with no zero-point energy unless they say so. The slab is Pt76, with its lowest 38 atoms held, in a cell of 1.29 nm² by 25 Å, with a dipole correction. Its k-mesh is 2×2 shifted for structures and 3×3 shifted for energies, which are extrapolated from a Gaussian smearing of 0.2 eV. Each energy had a search for lower electronic states. rev-vdW-DF2's also tested for a magnet, and the other methods have spin only where it found one. Free molecules and solids were relaxed in rev-vdW-DF2 too, in cells and meshes of their own, and each method has one cutoff for them and the slab. Atoms count as bonded within 1.22 times the sum of their covalent radii plus 0.1 Å, and hollows of different stacking aren't told apart. Wavenumbers are with the slab held still, so by the reduced mass the stretch of a bond to one of its atoms is too low, by up to about half where that atom is much the lighter.", "search": "The learned potential PET-MAD relaxed 112 starts, which were made by docking it at random sites. It then tried 64 changes to the lowest. Another learned potential relaxed 144 more starts. DFT relaxed 3 of the proposed structures.", "known_errors": ["Against 9 binding energies of H, O and small molecules on Ru, Rh and Ir, derived from measurements, the mean absolute error was 0.33 eV (29% of the mean size) in rev-vdW-DF2, 0.49 (43%) in r²SCAN+rVV10, 0.33 (29%) in optB88-vdW and 0.29 (25%) in RPBE. In rev-vdW-DF2, all of them were too strong. RPBE's error is mostly that of NH₃ and two alkanes, which it binds too weakly or not at all. In rev-vdW-DF2, 7 differences between them of over 0.2 eV (0.61 on average) were 25% off, and 100% had the right sign. So rev-vdW-DF2 missed our pass mark (0.2 eV and 25%, with differences under 50% off and 85% right in sign). Trends between faces are barely tested. No measured case had a halogen, a precursor or a large ligand, or was on Mo or a compound.", "A random 75 early fragments were searched again, about three times as hard and from another seed. In rev-vdW-DF2 that found a state over 0.1 eV lower (3% of a mean formation energy) in 6 of them, by at most 0.8 eV. The larger ones among them had had about 50 to 65 starts on PET-MAD, where later ones have 112."], "first_starts_that_became_something_else_on_PET-MAD": {"cyclo[CH(OH)CH2CH2]* + H*": 2, "CH3CHCH2* + OH*": 1}, "formation_energy_eV": {"reaction": "3 CH4(g) + H2O(g) → CH3CH(CH2)OH* + 3.5 H2(g)", "rev-vdW-DF2": 1.75, "r²SCAN+rVV10": 1.75, "optB88-vdW": 1.7, "RPBE": 3.21, "range": "1.51 eV, 72% of their mean size (0.05 eV without RPBE)", "signs": "agree"}, "in_rev-vdW-DF2": {"bonded": "C to 1 Pt; O to 1 Pt", "bonds_to_the_slab_Å": {"C1–Pt(s)": [2.08], "O10–Pt(s)": [2.27]}, "own_bonds_Å": {"C1–C4": 1.52, "C4–C6": 1.52, "C4–O10": 1.47}, "bader_charge_e": 0.08, "bader_charges_e": {"C1": -0.06, "C4": 0.43, "C6": 0.02, "O10": -0.99}, "work_function_eV": {"clean": 5.95, "with_it": 5.07}, "d_band_centre_of_the_bonded_atoms_when_clean_eV": -2.18, "largest_move_of_a_slab_atom_Å": 0.17, "wavenumbers_cm-1": "52 91 107 151 189 235 266 404 470 546 603 724 795 902 947 1020 1058 1110 1123 1239 1282 1340 1355 1391 1436 1439 2911 2925 2945 2985 3014 3031 3533", "poses_and_their_eV_above_it_on_the_structures_mesh": [["C to 1 Pt; O to 1 Pt", 0.0], ["C to 1 Pt; O to 1 Pt", 0.05], ["C to 1 Pt; H to 1 Pt", 0.22]], "structure_Å": "C1 0.00 0.00 2.24; H2 -0.55 -0.91 2.55; H3 -0.55 0.88 2.60; C4 1.40 0.01 2.83; H5 1.94 0.93 2.53; C6 1.38 -0.12 4.34; H7 2.40 -0.13 4.74; H8 0.87 -1.05 4.65; H9 0.83 0.72 4.79; O10 2.25 -1.06 2.29; H11 1.79 -1.92 2.42; Pt(s) -0.10 0.07 0.17; Pt(s) 2.51 -1.04 0.03"}, "run_times": ["a search for a fragment's poses with the learned potential PET-MAD (87 atoms): 685 s on 16 vCPUs (AMD EPYC).", "relaxations with a learned potential, and not DFT (87 atoms): 30 s on one shared H100.", "rev-vdW-DF2 relaxation of a slab, 4 runs (76 to 87 atoms): 85 to 535 s each on 16 vCPUs (AMD EPYC, Intel Xeon).", "rev-vdW-DF2 single point on a slab, with a search for lower electronic states, 3 runs (76 to 87 atoms): 26 to 897 s each on 16 vCPUs (AMD EPYC, Intel Xeon).", "r²SCAN+rVV10 single point on a slab, with a search for lower electronic states, 2 runs (76 to 87 atoms): 201 to 274 s each on 16 vCPUs (AMD EPYC).", "optB88-vdW single point on a slab, with a search for lower electronic states, 2 runs (76 to 87 atoms): 97 to 106 s each on 16 vCPUs (AMD EPYC).", "RPBE single point on a slab, with a search for lower electronic states, 2 runs (76 to 87 atoms): 63 to 88 s each on 16 vCPUs (AMD EPYC, Intel Xeon).", "rev-vdW-DF2 force constants of an adsorbate by finite differences in the DFT code, 2 runs (87 atoms): 1,056 to 1,153 s each on 16 vCPUs (AMD EPYC)."]}